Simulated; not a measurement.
{"formula": "HgCd2Te2Se", "space_group": "Cmc2_1", "property": "point defect", "of": {"defect": "N on Te's site"}, "method": {"name": "HSE06 supercell at one k-point, with the atoms held where r²SCAN+rVV10 left them after a search in PBEsol, and corrected for its size", "program": "VASP 6.6.1, with our DFT code for the band gap and the permittivities, and pydefect 0.10.1 for the correction"}, "notes": ["Charges from +1 to −1 were calculated, in a supercell of 48 atoms whose images lie 10.8 Å apart. There, at one mean-value k-point, away from Γ, VASP relaxed eight defect structures with PBEsol, and then, with r²SCAN+rVV10, the best at each charge that the defect held. A relaxation stops, often at its first step in the second functional, once it is predicted to gain under 4 meV more in the first or 8 meV in the second, and that gain is counted. One that runs out of steps may have up to 50 meV left. The size correction (after Kumagai and Oba) uses a static permittivity of 12.6 to 13.7 by axis.", "Only the nearest neighbours are listed, so longer bonds may be left out.", "A shallow level's depth isn't the hybrid's own, since the model takes its mass and permittivity from the study in r²SCAN.", "The remaining notes are on the crystal's structure and ground state.", "Without spin–orbit coupling, a narrow gap in r²SCAN+rVV10 of a compound of Sb, Te, Hg or Tl can be too wide as well as too narrow.", "With spin–orbit coupling a gap in r²SCAN+rVV10 is usually too narrow, so it needn't be nearer the real one than the gap without."], "caution": "Some of these results are doubtful; see the notes after them.", "structure": {"cell": {"a": 13.528, "b": 7.801, "c": 7.404}, "sites": [["Hg", "4a", 0, 0.1631, 0], ["Cd", "8b", 0.158, 0.3232, 0.4751], ["Te", "8b", 0.1656, 0.3336, 0.8561], ["Se", "4a", 0, 0.1575, 0.361]], "relaxed_in": "r²SCAN+rVV10", "starting_structure": "a calculated one from the Alexandria database"}, "values": {"host_band_gap_eV": 1.01, "stable_charges": [0, -1], "transition_levels": [{"charges": "0/-1", "above_valence_band_eV": 0.03, "below_conduction_band_eV": 0.98, "kind": "shallow acceptor"}]}, "ground_state": {"method": "r²SCAN+rVV10", "program": "our DFT code", "energy_above_hull_meV_per_atom": 35, "magnetic_order": "none"}, "notes_on_the_results": {"notes": ["VASP then ran HSE06 on two of the defect's structures and on the perfect cell, with the atoms held. Those are the states that were stable in r²SCAN or might become so, and the hybrid hasn't tested any other charge. The valence-band top is the perfect cell's highest level, moved by r²SCAN's step from its k-point to the true top, and the gap of 1.0 eV is HSE06's by our DFT code. These values leave out spin–orbit coupling, which narrows the ground state's gap by 0.19 eV.", "As the Fermi level rises through the gap, the defect's charge goes from 0 to −1. (0/−1) is shallow: no deeper state of its hole was found, and a hydrogen-like model with a calculated band mass of 0.36 free-electron masses binds it by roughly 0.028 eV. No positive state was found to be stable in the gap.", "Counting from the valence-band top, the study from r²SCAN+rVV10's energies, in the same gap, has (0/−1) shallow, about 0.028 eV from the valence-band top by a hydrogen-like model.", "At a charge of −1, it has 1 Hg at 2.19 Å and 3 Cd at 2.21 Å, where Te had 1 Hg at 2.81 Å and 3 Cd at 2.82 Å.", "In HSE06 some of the charge is in a band at a charge of 0, so that state is left out.", "These further numbers aren't settled. A state at a charge of 0 isn't counted, since some of the charge is in a band. If it is counted, then by HSE06's own states, at 0 and −1, (0/−1) lies 0.03 eV above the valence-band top. The energy of so spread a hole depends on the cell. At its one k-point, the perfect crystal's highest filled level lies 0.16 eV below the valence-band top, and the hole gains up to 0.08 eV by exchange with itself."], "on_the_method": {"known_error": "Only two deep acceptors' levels were checked, which were 0.06 and 0.13 eV deeper than measured."}}, "run_times": {"this_property": ["Our DFT code, r²SCAN single point, 2 runs (12 atoms): 14 s (3×3×3 k-mesh) and 35 s (5×5×5 k-mesh) on 4 vCPUs (AMD EPYC).", "Our DFT code, r²SCAN single point with band energies (12 atoms, 72 k-points, bands at 76 k-points): 23 s on 16 vCPUs (AMD EPYC).", "Our DFT code, r²SCAN single point with band energies (12 atoms, 72 k-points, bands at 4 k-points): 23 s on 4 vCPUs (AMD EPYC).", "Our DFT code, HSE06 single point (12 atoms, 36 k-points): 2.3 min on 16 vCPUs (AMD EPYC).", "Our DFT code, r²SCAN single point with band energies (12 atoms, 60 k-points, bands at 4 k-points): 24 s on 4 vCPUs (AMD EPYC).", "Our DFT code, r²SCAN DFPT Γ-point phonons, permittivity and Born charges with their ground state (12 atoms, 5×5×5 k-mesh, further k-points of its own for the field's response): 3.7 min on 16 vCPUs (AMD EPYC).", "pydefect, finite-size charge corrections, 8 runs: 2 s each on 4 vCPUs (AMD EPYC), summing to 16 s.", "Its runs, timed or not, include those on the perfect crystal, and the semilocal search for the defect's structures."]}}